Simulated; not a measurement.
{"formula": "SrCa2Sn4", "space_group": "C2/c", "property": "orbital make-up of the electronic states", "method": {"name": "r²SCAN, with Löwdin's projections of the states", "program": "our DFT code", "known_error": "In our tests on 61 crystals, our DFT code and VASP agreed within 0.05 eV on a centre and 1 point on a share nine times in ten, but another choice of orbitals often changes a share by 10 to 60% of itself, and typically moves a centre by 0.1 eV, or by 0.3 for an early metal's d and 0.7 for a metal's p."}, "notes": ["Our DFT code projects the states on free atoms' orbitals, made orthogonal by Löwdin's method, and our own script averages over energy, so counts and shares are approximate.", "A shell's centre is the mean energy of the middle 80% of its filled states, over all its element's atoms, and its marks are the means around their 10% and 90% points. Its count includes its share of the bonds, so a formally empty shell has one too.", "Energies are from the Fermi level, and states are counted down to −17 eV. A shell may have gaps between its marks, so its centre is a mean and needn't be a level. Weight in a distant band can pull a mark far out, and the centre too.", "Densities of states are of both spins, and are converged to about 5%, except beside narrow peaks and in dips. Those at the Fermi level are averaged over about 0.1 eV, so beside a steep edge they take in its tail.", "The rest of the states lies in shells that aren't named, such as most elements' outer s, or in no orbital, as between the atoms. Most metals' empty p shells aren't projected on, so their neighbours' counts and shares take in part of that weight.", "The empty d shells of Sr and Ca are projected on for the shares, and not for the counts.", "The d shells of Sr and Ca are wide enough to take in part of the neighbours' states, so their weight at the Fermi level can be too high.", "These states are calculated without spin–orbit coupling, which would split Sn 5p."], "structure": {"cell": {"a": 18.434, "b": 6.472, "c": 7.253, "beta": 98.45}, "sites": [["Sr", "4e", 0, 0.2462, 0.25], ["Ca", "8f", 0.1944, 0.4248, 0.1546], ["Sn", "8f", 0.0791, 0.2566, 0.8131], ["Sn", "8f", 0.159, 0.0867, 0.5116]], "relaxed_in": "r²SCAN", "starting_structure": "a calculated one from the Alexandria database"}, "values": {"filled_shells": {"Sn 5s": {"electrons_per_atom": 1.6, "centre_eV": -7.46, "lower_mark_eV": -9.6, "upper_mark_eV": -3.5}, "Sn 5p": {"electrons_per_atom": 3.3, "centre_eV": -2.5, "lower_mark_eV": -6.0, "upper_mark_eV": -0.9}}, "states_at_the_fermi_level_per_eV_per_atom": 0.2, "mean_states_per_eV_per_atom_in_ranges_from_the_fermi_level": {"−1.5 to 0 eV": 0.39, "−0.3 to 0 eV": 0.17, "0 to 0.3 eV": 0.36, "0 to 1.5 eV": 0.61}, "shares_at_the_fermi_level_percent": {"Sn 5p": 49, "Ca 3d": 20, "Sr 4d": 15, "Sn 5s": 7, "the rest": 9}, "states_at_the_fermi_level_per_eV_per_atom_of_its_element": {"Sr 4d": 0.21, "Ca 3d": 0.13, "Sn 5s": 0.023, "Sn 5p": 0.17}}, "ground_state": {"method": "r²SCAN", "program": "our DFT code", "energy_above_hull_meV_per_atom": 73, "magnetic_order": "none"}, "notes_on_the_results": {"notes": ["Within 1.5 eV of the Fermi level the density of states, per eV and atom and averaged over about 0.1 eV, is highest (0.87) at the upper end of that range. Within 1.5 eV of the Fermi level it is lowest (0.16) at −0.15 eV."]}, "run_times": {"this_property": ["Our DFT code, r²SCAN single point with density of states, 2 runs (14 atoms, 180 k-points, 1,089-point k-mesh for the density of states): 2.2 to 2.7 min each on 16 vCPUs (Intel Xeon).", "Of these, the runs added for the analysis of the shells (methods run: r²SCAN) used 43 vCPU-minutes.", "Of these, the runs added for the analysis of the Fermi level (methods run: r²SCAN) used 35 vCPU-minutes.", "A calculation may also rest on runs that weren't added for it."]}}